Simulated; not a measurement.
{"formula": "Rb2U2TiSe6", "space_group": "C2/m", "property": "plasma frequency and Fermi velocity", "method": {"name": "r²SCAN+rVV10", "program": "The DFT code and BoltzTraP2 26.3.1", "known_error": "In our tests on 28 metals, its plasma frequencies missed the measured ones by 13% in the median and were mostly too high, most of all in the magnets Fe and FeSn, at 1.7 and 2.6 times the measured."}, "notes": ["BoltzTraP2 interpolated the bands from 9861 irreducible k-points. The sums over the Fermi surface are at 300 K, without spin–orbit coupling. The plasma frequency is Drude's, unscreened. All electrons are taken to have one mean free path λ, which isn't calculated. Correlations that make electrons heavier are left out.", "In reality an actinide's 5f bands are much changed by spin–orbit coupling and by correlation, which are left out, so these figures are only a rough guide wherever those bands reach the Fermi level.", "These are the figures of the magnetic order that is given, and can change much with that order.", "The remaining notes are on the crystal's structure and ground state.", "A partly filled 5f shell has several states in r²SCAN, and a calculation can end in one that is up to 0.1 eV per atom above the lowest, with another gap and another ranking of the magnetic orders.", "The ground state's moments on uranium are the spins alone, without the orbital moments that spin–orbit coupling brings. The real moments on uranium, and their order, may be quite different, or they may vanish.", "r²SCAN puts the filled 5f levels of uranium too high and the empty ones too low, which can close a gap, and then makes its magnetic order unreliable.", "Without a U, r²SCAN+rVV10 can turn an insulating sulfide or selenide with moments into a metal, as r²SCAN did GaV₄S₈ in our tests, though most such metals had no gap in HSE06 either.", "r²SCAN+rVV10 can give a metal moments that are too large, or that the real one lacks, and can choose the wrong order."], "caution": "Some of these results are doubtful; see the notes after them.", "structure": {"cell": {"a": 7.081, "b": 12.118, "c": 8.415, "beta": 106.67}, "sites": [["Rb", "4g", 0, 0.1706, 0], ["U", "4h", 0, 0.333, 0.5], ["Ti", "2c", 0, 0, 0.5], ["Se", "4i", 0.2493, 0, 0.3103], ["Se", "8j", 0.2248, 0.1574, 0.6919]], "relaxed_in": "r²SCAN+rVV10", "starting_structure": "a calculated one from the Alexandria database"}, "values": {"plasma_frequency_eV": 1.0, "rms_fermi_velocity_1e5_m_per_s": 2.32, "resistivity_times_mean_free_path_1e-16_ohm_m2": 122, "lowest_plasma_frequency_eV": 0.09, "highest_plasma_frequency_eV": 1.29, "resistivity_times_mean_free_path_along_best_axis_1e-16_ohm_m2": 74.9, "resistivity_times_mean_free_path_along_worst_axis_1e-16_ohm_m2": null, "spin_polarisation_of_current_percent": 100}, "ground_state": {"method": "r²SCAN+rVV10", "program": "dft", "energy_above_hull_meV_per_atom": 25, "magnetic_order": "ferromagnetic", "kind_of_order_is_decided_in_this_method": false}, "notes_on_the_results": {"notes": ["The plasma frequency is 1.29 eV along a, 1.15 along b and 0.09 normal to the ab plane, with a root mean square of 1.00.", "The resistivity times λ is 74.9 × 10⁻¹⁶ Ω m² along a, 90.6 along b and 8200 normal to the ab plane, with a harmonic mean of 122. A product of over 999 isn't given as a value, since it is only rough, and the k-mesh's noise can make it far too low.", "The mean plasma frequency is 1.00 eV for the majority spin and 0.00 eV for the minority spin, which add in squares. In these sums the two spins have 0.22 and 0.00 states per eV and atom. With one relaxation time, the current's spin polarisation is 100%, in favour of the majority spin.", "A plasma frequency under 0.2 eV may be mostly the k-mesh's noise.", "In this method it has few carriers, whose number rests on a slight overlap of the bands, so these figures are only rough.", "The remaining notes are on the crystal's structure and ground state.", "The magnetic order is undecided, since the lowest states are too close to rank with confidence."]}, "run_times": {"this_property": ["r²SCAN+rVV10 single point with band energies, 29 runs (11 atoms, 294 k-points, spin-polarised): from 2.5 min (bands at 320 k-points) to 22 min (bands at 704 k-points) on 16 vCPUs, summing to 4.8 h.", "BoltzTraP2, band interpolation and Boltzmann transport, 4 runs (11 atoms, 7 bands): from 2 s (72 irreducible k-points) to 9 s (1,268 irreducible k-points) on 4 vCPUs (AMD EPYC), summing to 18 s.", "BoltzTraP2, band interpolation and Boltzmann transport, 2 runs (11 atoms, 7 bands): 24 s (3,525 irreducible k-points) and 4.1 min (9,861 irreducible k-points) on 32 vCPUs (AMD EPYC).", "Together these used 78 vCPU-hours."]}}